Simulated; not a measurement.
{"formula": "YSc2Pt9", "space_group": "P4/mmm", "property": "plasma frequency and Fermi velocity", "method": {"name": "r²SCAN", "program": "The DFT code and BoltzTraP2 26.3.1", "known_error": "In our tests on 28 metals, its plasma frequencies missed the measured ones by 13% in the median and were mostly too high, most of all in the magnets Fe and FeSn, at 1.7 and 2.6 times the measured."}, "notes": ["BoltzTraP2 interpolated the bands from 1734 irreducible k-points. The sums over the Fermi surface are at 300 K, without spin–orbit coupling. The plasma frequency is Drude's, unscreened. All electrons are taken to have one mean free path λ, which isn't calculated. Correlations that make electrons heavier are left out."], "structure": {"cell": {"a": 4.02, "c": 12.053}, "sites": [["Y", "1a", 0, 0, 0], ["Sc", "2g", 0, 0, 0.3362], ["Pt", "1c", 0.5, 0.5, 0], ["Pt", "2e", 0, 0.5, 0.5], ["Pt", "2h", 0.5, 0.5, 0.3371], ["Pt", "4i", 0, 0.5, 0.1748]], "relaxed_in": "r²SCAN", "starting_structure": "a calculated one from the Alexandria database"}, "values": {"plasma_frequency_eV": 4.46, "rms_fermi_velocity_1e5_m_per_s": 3.99, "resistivity_times_mean_free_path_1e-16_ohm_m2": 11.4, "lowest_plasma_frequency_eV": 4.02, "highest_plasma_frequency_eV": 4.66, "resistivity_times_mean_free_path_along_best_axis_1e-16_ohm_m2": 10.6, "resistivity_times_mean_free_path_along_worst_axis_1e-16_ohm_m2": 13.7}, "ground_state": {"method": "r²SCAN", "program": "dft", "energy_above_hull_meV_per_atom": 6, "magnetic_order": "none"}, "notes_on_the_results": {"notes": ["The plasma frequency is 4.66 eV in the ab plane and 4.02 along c, with a root mean square of 4.46. On their own k-mesh, these sums have 0.77 states per eV and atom at the Fermi level.", "The resistivity times λ is 10.6 × 10⁻¹⁶ Ω m² in the ab plane and 13.7 along c, with a harmonic mean of 11.4."]}, "run_times": {"this_property": ["r²SCAN single point with band energies (12 atoms, 256 k-points, bands at 50 k-points): 24 s on 4 vCPUs (AMD EPYC).", "r²SCAN single point with band energies, 9 runs (12 atoms, 256 k-points): from 15 s (bands at 115 k-points) to 37 s (bands at 320 k-points) on 16 vCPUs (AMD EPYC), summing to 3.8 min.", "BoltzTraP2, band interpolation and Boltzmann transport, 5 runs (12 atoms): from 5 s (8 bands, 50 irreducible k-points) to 29 s (9 bands, 1,734 irreducible k-points) on 4 vCPUs (AMD EPYC), summing to 54 s.", "Together these used 66 vCPU-minutes."]}}